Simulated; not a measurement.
{"formula": "BaOsO3", "space_group": "Pm-3m", "property": "relaxed structure and formation energy", "method": {"name": "r²SCAN", "program": "our DFT code", "known_error": "On oxides and halides in our tests, it missed measured formation enthalpies by 0.07 eV per atom and volumes by 1% on average. Its competing phases and elements may have used any of our builds. Put on one zero, their energies agreed within 0.13 meV per atom in nine of ten, but about one magnetic run in fifty ended in another state."}, "notes": ["A learned potential took the relaxation's first steps, and DFT finished it. No distortion of lower symmetry was looked for, except any that an order of spins or orbitals brings, so the crystal may be unstable against one.", "The values with spin–orbit coupling rest on a further run, with no atom moved and the spins started along c. All the others leave it out. In our tests on six compounds, our DFT code and VASP differed by 0.01 eV per atom on average in the coupling's effect on the formation energy.", "The hull is built from a list of measured and predicted phases of these elements, in the same method. Most of those were relaxed by a learned potential and then loosely by DFT, which in a few left the potential's cell as it was.", "In our tests the cohesive energies of 22 transition metals missed by 0.4 eV per atom on average, and a compound carries its elements' errors in proportion.", "The states at the Fermi level are averaged over about 0.1 eV.", "The formation energy is relative to bcc Ba, hcp Os and O₂ molecules.", "A real form can lie above another if it is made at high pressure or temperature. DFT can also misrank two forms, as r²SCAN puts rutile above anatase, and hcp Co above bcc.", "Without a U, r²SCAN can turn an insulating oxide or halide with moments into a metal.", "The magnetic orders were compared without spin–orbit coupling, which is strong on Os, and can change which is lowest.", "r²SCAN can give a metal moments that are too large, or that the real one lacks, and can choose the wrong order."], "caution": "Some of these results are doubtful; see the notes after them.", "values": {"formation_energy_eV_per_atom": -1.902, "energy_above_hull_meV_per_atom": 96, "cohesive_energy_eV_per_atom": 5.64, "band_gap_eV": 0.0, "states_at_fermi_level_per_eV_per_atom": 0.2, "unenhanced_sommerfeld_coefficient_mJ_per_K2_per_mol_of_atoms": 0.48, "density_g_per_cm3": 9.55, "volume_Å3_per_atom": 13.06, "magnetic_order": "antiferromagnetic", "kind_of_order_is_decided_in_this_method": true, "net_moment_μB_per_formula_unit": 0.0, "formation_energy_with_spin_orbit_eV_per_atom": -1.917, "band_gap_with_spin_orbit_eV": 0.0, "states_at_fermi_level_with_spin_orbit_per_eV_per_atom": 0.41, "dimensions_of_bonding": 3, "is_polar": false, "nearest_neighbours_Å": {"Os–O": 2.01, "Ba–O": 2.85}, "neighbours": {"Ba": "12 O at 2.85 Å [BaO₁₂ cuboctahedron]", "Os": "6 O at 2.01 Å [OsO₆ octahedron]", "O": "2 Os at 2.01 Å (180° apart) and 4 Ba at 2.85 Å"}, "shortest_distances_of_other_pairs_Å": {"Ba–Os": 3.49}, "lowest_mixture_of_other_formulas": [{"formula": "Ba2OsO5", "space_group": "Pnma", "share_of_atoms": 0.6, "formation_energy_eV_per_atom": -2.258, "structure_is_by_analogy": true}, {"formula": "Ba2Os3O9", "space_group": "I23", "share_of_atoms": 0.35, "formation_energy_eV_per_atom": -1.839, "structure_is_by_analogy": true}, {"formula": "Os", "share_of_atoms": 0.05}], "energy_above_that_mixture_meV_per_atom": 96}, "measured": ["Measurements find no magnetic order, down to 2 K, by magnetic susceptibility (Shi et al., Journal of the American Chemical Society, 2013).", "The measured Sommerfeld coefficient is 16.8 mJ/K² per mole of formula units, from the heat capacity, on a polycrystal (quoted by Jung and Lee, arXiv:1405.4591, 2014).", "Measured: Sommerfeld coefficient 3.36 mJ/(K² mol of atoms) (from the heat capacity, on a polycrystal)."], "structure": {"cell": {"a": 4.027}, "sites": [["Ba", "1a", 0, 0, 0], ["Os", "1b", 0.5, 0.5, 0.5], ["O", "3c", 0, 0.5, 0.5]], "relaxed_in": "r²SCAN", "before_relaxation": {"source": "a calculated one from the Materials Project", "space_group": "Pm-3m", "cell": {"a": 4.064}, "sites": [["Ba", "1a", 0, 0, 0], ["Os", "1b", 0.5, 0.5, 0.5], ["O", "3c", 0, 0.5, 0.5]]}}, "notes_on_the_results": {"notes": ["Through its 12 O, Ba shares faces with 6 Ba and 8 Os, and corners with 12 Ba. Through its 6 O, Os shares faces with 8 Ba, and corners with 6 Os (Os–O–Os 180°).", "Another structure of this formula, one built by analogy with a form of BaRuO₃, in space group P6_3/mmc, lies 46 meV per atom below the crystal. That structure has a formation energy of −1.948 eV per atom and 13.7 Å³ per atom, and is listed with 20 atoms in its primitive cell. On its own mesh of k-points, that structure's gap is zero in r²SCAN (a full calculation may find another magnetic order, and a gap that differs by about 1 eV).", "The relaxed crystal is itself among the listed phases, one from the Materials Project, and the Materials Project or the COD lists a sample in its space group.", "In its magnetic order, a distortion strains the crystal by up to 1.2%, which is averaged out in the structure that is given. Before that averaging, Os has 6 O (2 at 1.99 and 4 at 2.03 Å).", "Its electrons could fill whole bands, but these overlap the next by at least 1.82 eV.", "By the formula's charges, its Os has four 5d electrons, and in an octahedron spin–orbit coupling usually leaves such an ion with no moment (J = 0). So the real crystal may well have no moments on Os, and no order of them. In our tests K₂OsBr₆ and Ba₂YIrO₆ kept their moments even with the coupling, though both are really non-magnetic (Warzanowski et al., doi:10.1103/PhysRevB.108.125120, 2023; and Hammerath et al., arXiv:1707.06027, 2017)."]}, "run_times": {"relaxation_and_ground_state": ["Our DFT code, r²SCAN single point, 28 runs: from 5 s (5 atoms, 7×7×7 k-mesh, spin-polarised, light settings) to 30 s (20 atoms, 128 k-points, spin-polarised, light settings) on 4 vCPUs (AMD EPYC), summing to 4.8 min.", "Our DFT code, r²SCAN single point, 2 runs (20 atoms, 432 k-points, spin-polarised): 18 to 21 s each on 16 vCPUs (AMD EPYC).", "Our DFT code, r²SCAN relaxation (5 atoms, 9×9×9 k-mesh, spin-polarised, 5 steps): 10 s on 4 vCPUs (AMD EPYC).", "Our DFT code, r²SCAN relaxation, 4 runs (spin-polarised): from 14 s (10 atoms, 648 k-points, 5 steps) to 26 s (20 atoms, 243 k-points, 7 steps) on 16 vCPUs (AMD EPYC), summing to 92 s.", "Our DFT code, r²SCAN single point (10 atoms, 6×6×6 k-mesh, spin-polarised, light settings): 6 s on 4 vCPUs (AMD EPYC).", "Our DFT code, r²SCAN single point with band energies (20 atoms, 432 k-points, bands at 103 k-points, spin-polarised): 31 s on 16 vCPUs (AMD EPYC).", "Our DFT code, r²SCAN single point with density of states (20 atoms, 98 k-points, 784-point k-mesh for the density of states, spin-polarised): 25 s on 16 vCPUs (AMD EPYC).", "Our DFT code, r²SCAN+SOC single point with density of states (20 atoms, 98 k-points, 784-point k-mesh for the density of states): 3.6 min on 16 vCPUs (AMD EPYC).", "Together these used 2.1 vCPU-hours."]}}